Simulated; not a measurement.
{"formula": "MgNb2O6", "space_group": "P4_2/mnm", "property": "refractive index and optical absorption", "method": {"name": "r²SCAN by independent particles, moved to HSE06's gap, without excitons, local fields, phonons or spin–orbit coupling", "program": "dft", "known_error": "In our tests on 54 crystals with direct gaps over 1.2 eV, it missed the refractive index measured below the gap by 3% on average, while Abbe numbers were about a quarter too high, and absorption near the edge was often only half the measured."}, "notes": ["The onsets share the error of HSE06's gap. In our tests on 25 oxides of early transition metals to which it gave 2 to 4 eV, HSE06 missed the measured gap, mostly an edge of absorption, by 0.4 eV on average, and was usually too wide.", "The remaining notes are on the crystal's structure and ground state.", "The gap in r²SCAN is typically 20 to 30% too narrow, by our tests."], "values": {"refractive_index_at_long_wavelengths": 2.25, "electronic_permittivity": 5.05, "refractive_index_at_589_nm": 2.33, "refractive_index_at_589_nm_by_polarisation": {"across c": 2.3, "along c": 2.4}, "birefringence_at_long_wavelengths": 0.095, "birefringence_at_589_nm": 0.097, "abbe_number": 20, "onset_of_direct_absorption_at_1_per_μm_eV": 4.15, "onset_above_band_gap_eV": 0.57, "onset_of_direct_absorption_at_10_per_μm_eV": 4.2, "direct_absorption_at_589_nm_per_μm": 0, "efficiency_of_an_ideal_solar_cell_0.5_μm_thick_by_direct_absorption_percent": 0.0}, "structure": {"cell": {"a": 4.728, "c": 9.184}, "sites": [["Mg", "2a", 0, 0, 0], ["Nb", "4e", 0, 0, 0.3322], ["O", "4f", 0.3107, 0.3107, 0], ["O", "8j", 0.298, 0.298, 0.3247]], "relaxed_in": "r²SCAN", "starting_structure": "a guess, made by putting other elements into another crystal's structure, and relaxing or resizing it with learned potentials"}, "ground_state": {"method": "r²SCAN", "program": "dft", "energy_above_hull_meV_per_atom": 36, "magnetic_order": "none"}, "notes_on_the_results": {"notes": ["Every transition is moved up by 0.96 eV, which makes the least direct gap 3.62 eV, as in HSE06. The band gap in HSE06 is 3.58 eV, and without phonons nothing is absorbed between the two.", "The transition across r²SCAN's least direct gap, at Γ, is forbidden or nearly so: its Kane energy 2|p|²/m is under 0.01 eV. The first transition at that point whose mean Kane energy is 1 eV or more lies 0.86 eV higher.", "Direct absorption that is under 1 per μm, but can still matter in a thick piece, begins at the least direct gap of 3.62 eV.", "The polarisations' onsets lie close together: their spread, from where one reaches 1 per μm to where all do, is 0.03 eV.", "Up to 11 eV, the mean ε₂, smoothed, has peaks of 7.9 at 6.0 eV and 7.6 at 10.6 eV.", "The remaining notes are on the crystal's structure and ground state.", "The crystal lies 36 meV per atom above another structure of this formula, a measured one (COD 9012222) in space group Pbcn."]}, "run_times": {"this_property": ["HSE06 single point with band energies (18 atoms, 75 k-points, bands at 4 k-points): 28 s on 16 vCPUs (AMD EPYC).", "r²SCAN single point with independent-particle optics, 2 runs (18 atoms, 72 k-points): 11 s (1 k-point for the optics, 47 empty bands) and 2.0 min (68 empty bands) on 4 vCPUs (AMD EPYC).", "Together these used 16 vCPU-minutes."]}}